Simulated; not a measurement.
{"material": "amorphous Al₀.₆P₀.₄O₁.₉ on InGaP₂", "family": "amorphous insulators on silicon, germanium and other cubic channels", "design": {"channel": "InGaP2", "host": "Al", "guest": "P", "share": 0.4, "nitrogen": 0}, "what": "one periodic stack of amorphous Al₀.₆P₀.₄O₁.₉ and InGaP₂(001), with two interfaces", "formula": "Al30Ga24In24O107P60", "method": "A stack is periodic, with two abrupt interfaces on InGaP₂(001), and has no native oxide, interlayer, hydrogen or fixed charge. Both of the channel's faces end in Ga and In. The insulator has just enough extra anions to take the electrons of the faces' cut bonds. The channel is an unstrained, ordered cell of eight atoms, and not a random alloy. The insulator was melted and quenched between the faces by the learned potential PET-MAD, with every mass set to 25 u, under restraints that keep the channel whole, its back bonds free of anions, the anions apart and the film unpolarised. Then r²SCAN relaxed it for up to about eight steps at one k-point, with the channel's inner planes held, and lined up the two sides by the potentials at their atoms. The insulator's edges are medians over 5 cells of the glass alone, which PET-MAD quenched and r²SCAN relaxed. They are from PBE0 with 1/ε∞ of exact exchange, in one snapshot of PET-MAD's zero-point and 300 K vibrations. The channel's edges are HSE06's at r²SCAN's lattice, with the valence edge raised as spin–orbit coupling raises r²SCAN's. The code is our DFT code, but for the channel's lattice and spin–orbit shift and the glass's ε∞, which are VASP's.", "check_against_measurements": {"summary": "This method failed its check, against internal photoemission from one group on 12 channels and photoemission from seven groups on silicon. Between channels, a change in the insulator's conduction edge over the channel's valence edge was 0.68 eV off (root mean square), where 0.5 was allowed and predicting no change gives 0.70. A change of insulator was 0.69 eV off for electrons, against 0.64, and 0.87 for holes, against 0.92. Without silica, both were about twice as far off as predicting no change. Against internal photoemission, the conduction edges of insulators other than silica lay 0.5 eV too low on silicon, on average, and 0.5 eV too high on germanium. Barriers for holes were 0.7 eV too high on average, and Al₂O₃'s and HfO₂'s on silicon 0.9 to 2.3 eV too high. Nine of the alloy channels weren't compared, SiGe among them. The channel's gap, which the barrier for electrons subtracts, is unchecked, as are the density, the permittivity and the bonds.", "properties": {}}, "caveats": ["The potential feels no long-range field, and it sets where the ions near the interface end up, and so the interface's dipole. Melting eight pairs again in r²SCAN moved their mean barriers by up to 0.7 eV, and the standard errors leave that out.", "A stack has a gap if r²SCAN gives it over 0.3 eV at its one k-point. The others are averaged in, and the mean is unsound if they are the majority.", "By our own rule, a cell is partly crystallised if its cations' strongest Bragg peak is over half a perfect crystal's. Glassy ones have 0.15 to 0.4 of it, and some lie between.", "The hybrid's gaps of these glasses can miss those of real films by about 2 eV either way. Silica's is 9.9 eV against a measured 8.9 (Afanas'ev and Stesmans, 2000)."], "this_stack": {"electron_barrier_ev": 3.603, "hole_barrier_ev": 3.284, "r2scan_gap_at_one_k_point_ev": 1.86}, "mean_of_all_stacks": {"electron_barrier_ev": 3.398, "hole_barrier_ev": 3.482, "percent_with_a_gap": 90.0}, "partly_crystallised": false, "strongest_bragg_peak_of_the_cations": 0.16, "mean_atom_of_the_channel_faces": {"bonds_to_insulator_anions": 2.188, "bonds_to_insulator_cations": 0.188, "bonds_along_the_face": 0.0, "share_with_under_four_bonds": 0.125}, "largest_force_left_ev_angstrom": 0.109, "quench_ps": 13.8, "structure_from_learned_potential": {"lattice_angstrom": [[11.355, 0.0, 0.0], [0.0, 11.355, 0.0], [0.0, 0.0, 34.151]], "sites_fractional": [["Ga", 0.9909, 0.0038, 0.4068], ["In", 0.2463, 0.2317, 0.437], ["Ga", 0.0022, 0.4792, 0.4112], ["In", 0.1963, 0.7088, 0.424], ["Ga", 0.5216, 0.0065, 0.416], ["In", 0.7609, 0.2615, 0.4159], ["Ga", 0.4922, 0.4978, 0.3979], ["In", 0.7716, 0.7825, 0.4103], ["P", 0.1313, 0.3611, 0.3745], ["P", 0.3827, 0.1314, 0.3823], ["P", 0.1133, 0.864, 0.3759], ["P", 0.3692, 0.639, 0.3747], ["P", 0.6222, 0.3702, 0.3705], ["P", 0.89, 0.1408, 0.3686], ["P", 0.6151, 0.8763, 0.3697], ["P", 0.8916, 0.6276, 0.3757], ["Ga", 0.0104, 0.2584, 0.3306], ["In", 0.2538, 0.0026, 0.3361], ["Ga", 0.9995, 0.7495, 0.3314], ["In", 0.2474, 0.4972, 0.3321], ["Ga", 0.4939, 0.2456, 0.3332], ["In", 0.7538, 0.0054, 0.3317], ["Ga", 0.4993, 0.7524, 0.3314], ["In", 0.7564, 0.5071, 0.3319], ["P", 0.1144, 0.125, 0.2909], ["P", 0.3856, 0.375, 0.2909], ["P", 0.1144, 0.625, 0.2909], ["P", 0.3856, 0.875, 0.2909], ["P", 0.6144, 0.125, 0.2909], ["P", 0.8856, 0.375, 0.2909], ["P", 0.6144, 0.625, 0.2909], ["P", 0.8856, 0.875, 0.2909], ["Ga", 0.0, 0.0, 0.2494], ["In", 0.25, 0.25, 0.2494], ["Ga", 0.0, 0.5, 0.2494], ["In", 0.25, 0.75, 0.2494], ["Ga", 0.5, 0.0, 0.2494], ["In", 0.75, 0.25, 0.2494], ["Ga", 0.5, 0.5, 0.2494], ["In", 0.75, 0.75, 0.2494], ["P", 0.1144, 0.375, 0.2078], ["P", 0.3856, 0.125, 0.2078], ["P", 0.1144, 0.875, 0.2078], ["P", 0.3856, 0.625, 0.2078], ["P", 0.6144, 0.375, 0.2078], ["P", 0.8856, 0.125, 0.2078], ["P", 0.6144, 0.875, 0.2078], ["P", 0.8856, 0.625, 0.2078], ["Ga", 0.0, 0.25, 0.1662], ["In", 0.25, 0.0, 0.1662], ["Ga", 0.0, 0.75, 0.1662], ["In", 0.25, 0.5, 0.1662], ["Ga", 0.5, 0.25, 0.1662], ["In", 0.75, 0.0, 0.1662], ["Ga", 0.5, 0.75, 0.1662], ["In", 0.75, 0.5, 0.1662], ["P", 0.1144, 0.125, 0.1247], ["P", 0.3856, 0.375, 0.1247], ["P", 0.1144, 0.625, 0.1247], ["P", 0.3856, 0.875, 0.1247], ["P", 0.6144, 0.125, 0.1247], ["P", 0.8856, 0.375, 0.1247], ["P", 0.6144, 0.625, 0.1247], ["P", 0.8856, 0.875, 0.1247], ["Ga", 0.0009, 0.9984, 0.0874], ["In", 0.255, 0.2515, 0.0823], ["Ga", 0.002, 0.5, 0.0822], ["In", 0.2552, 0.7419, 0.0816], ["Ga", 0.4981, 0.0049, 0.0834], ["In", 0.747, 0.2564, 0.0814], ["Ga", 0.5032, 0.4989, 0.083], ["In", 0.7501, 0.7492, 0.0811], ["P", 0.1238, 0.3804, 0.0414], ["P", 0.4032, 0.1382, 0.0371], ["P", 0.1109, 0.878, 0.0461], ["P", 0.3923, 0.6144, 0.0402], ["P", 0.6253, 0.3965, 0.0379], ["P", 0.8928, 0.1214, 0.0472], ["P", 0.611, 0.8858, 0.042], ["P", 0.887, 0.6222, 0.038], ["Ga", 0.0155, 0.238, 0.0065], ["In", 0.2376, 0.0196, 0.0104], ["Ga", 0.9686, 0.7872, 0.0044], ["In", 0.2684, 0.4842, 0.9927], ["Ga", 0.5398, 0.2644, 0.993], ["In", 0.7551, 0.0126, 0.0039], ["Ga", 0.5111, 0.744, 0.0027], ["In", 0.7539, 0.5218, 0.9849], ["O", 0.9558, 0.4437, 0.7429], ["O", 0.7072, 0.9533, 0.4937], ["O", 0.3624, 0.0226, 0.6399], ["O", 0.1637, 0.0133, 0.5154], ["Al", 0.8176, 0.463, 0.7582], ["Al", 0.4839, 0.3987, 0.8321], ["O", 0.2624, 0.9855, 0.9481], ["O", 0.4121, 0.7754, 0.7445], ["Al", 0.0805, 0.3331, 0.6461], ["O", 0.9784, 0.4238, 0.5104], ["O", 0.5665, 0.8068, 0.5189], ["O", 0.0618, 0.8056, 0.9592], ["O", 0.8952, 0.5929, 0.8588], ["O", 0.686, 0.1851, 0.9799], ["O", 0.0828, 0.4663, 0.6739], ["Al", 0.1701, 0.7174, 0.6489], ["O", 0.7576, 0.3302, 0.7798], ["O", 0.6605, 0.7301, 0.7453], ["P", 0.1782, 0.3345, 0.9119], ["O", 0.8408, 0.1846, 0.466], ["O", 0.1024, 0.1215, 0.9803], ["O", 0.3558, 0.8585, 0.5302], ["P", 0.4228, 0.3314, 0.59], ["Al", 0.1404, 0.0804, 0.932], ["O", 0.7892, 0.8411, 0.6266], ["P", 0.877, 0.6603, 0.82], ["O", 0.3778, 0.2487, 0.5554], ["Al", 0.9598, 0.2968, 0.4782], ["O", 0.4017, 0.5362, 0.7344], ["O", 0.747, 0.1223, 0.7056], ["Al", 0.8736, 0.461, 0.5479], ["O", 0.0923, 0.5705, 0.4477], ["O", 0.8727, 0.9833, 0.8591], ["O", 0.4026, 0.5023, 0.9466], ["O", 0.3985, 0.8392, 0.9754], ["O", 0.8447, 0.6403, 0.9407], ["O", 0.4815, 0.494, 0.5198], ["O", 0.7241, 0.3022, 0.6429], ["O", 0.5738, 0.2668, 0.8257], ["O", 0.3565, 0.417, 0.8007], ["O", 0.342, 0.4388, 0.5891], ["O", 0.6521, 0.0977, 0.4305], ["Al", 0.6028, 0.1235, 0.7268], ["O", 0.5563, 0.6414, 0.6886], ["P", 0.6737, 0.6405, 0.7106], ["O", 0.7438, 0.0584, 0.6245], ["O", 0.897, 0.3811, 0.436], ["O", 0.0951, 0.6348, 0.9142], ["O", 0.6901, 0.7461, 0.463], ["O", 0.9975, 0.7052, 0.8058], ["O", 0.4336, 0.8589, 0.6002], ["O", 0.1756, 0.2202, 0.6588], ["Al", 0.8748, 0.7868, 0.666], ["O", 0.3616, 0.6272, 0.7988], ["O", 0.7904, 0.765, 0.8273], ["Al", 0.0155, 0.9701, 0.7314], ["O", 0.5018, 0.4323, 0.8829], ["O", 0.2538, 0.7786, 0.9228], ["O", 0.939, 0.2706, 0.6454], ["Al", 0.7476, 0.7622, 0.9493], ["O", 0.2668, 0.6495, 0.6792], ["O", 0.708, 0.5188, 0.7252], ["O", 0.4185, 0.6532, 0.4732], ["O", 0.0229, 0.1817, 0.511], ["O", 0.8833, 0.3119, 0.9846], ["O", 0.7348, 0.4605, 0.527], ["P", 0.3747, 0.7615, 0.7893], ["Al", 0.0944, 0.4409, 0.7263], ["O", 0.0911, 0.4143, 0.603], ["O", 0.1599, 0.5522, 0.5351], ["Al", 0.4056, 0.8071, 0.4831], ["O", 0.0888, 0.3994, 0.8901], ["O", 0.4723, 0.2945, 0.9434], ["O", 0.1872, 0.3574, 0.9565], ["Al", 0.5639, 0.8378, 0.7592], ["Al", 0.4959, 0.9102, 0.5559], ["O", 0.8492, 0.3467, 0.5833], ["O", 0.2609, 0.8146, 0.8021], ["O", 0.4082, 0.2675, 0.6284], ["P", 0.1507, 0.7136, 0.945], ["O", 0.9557, 0.9737, 0.4974], ["P", 0.3638, 0.8876, 0.6371], ["Al", 0.6008, 0.3998, 0.5336], ["Al", 0.0002, 0.5493, 0.6314], ["O", 0.0516, 0.993, 0.9038], ["O", 0.8006, 0.7814, 0.5244], ["O", 0.2321, 0.8505, 0.6325], ["O", 0.1552, 0.6322, 0.6035], ["O", 0.2937, 0.4697, 0.48], ["O", 0.3657, 0.1813, 0.4853], ["O", 0.1532, 0.2932, 0.7274], ["Al", 0.6968, 0.1592, 0.6583], ["O", 0.8351, 0.1817, 0.9261], ["O", 0.9036, 0.0185, 0.7622], ["O", 0.4257, 0.9056, 0.9029], ["P", 0.626, 0.3207, 0.7875], ["Al", 0.1304, 0.4716, 0.4893], ["O", 0.4897, 0.4582, 0.4489], ["O", 0.9417, 0.5837, 0.5755], ["O", 0.0761, 0.9117, 0.8369], ["P", 0.0569, 0.0646, 0.4942], ["P", 0.7577, 0.9457, 0.6003], ["O", 0.238, 0.7988, 0.4734], ["O", 0.8944, 0.9091, 0.6976], ["Al", 0.7953, 0.993, 0.7294], ["O", 0.5586, 0.2583, 0.5127], ["O", 0.3109, 0.365, 0.8961], ["P", 0.4177, 0.5212, 0.4819], ["O", 0.6298, 0.9741, 0.745], ["Al", 0.9463, 0.651, 0.9021], ["O", 0.4192, 0.8279, 0.6724], ["Al", 0.7875, 0.8551, 0.8686], ["P", 0.1872, 0.1864, 0.7031], ["P", 0.3283, 0.5133, 0.7703], ["O", 0.4547, 0.9067, 0.4494], ["O", 0.5488, 0.367, 0.5823], ["O", 0.1798, 0.2, 0.9053], ["O", 0.1943, 0.6471, 0.9802], ["O", 0.0867, 0.0758, 0.4487], ["P", 0.6913, 0.8203, 0.5003], ["O", 0.6457, 0.9275, 0.5771], ["P", 0.4493, 0.1817, 0.52], ["Al", 0.4011, 0.1513, 0.6624], ["O", 0.0973, 0.8568, 0.7482], ["Al", 0.2037, 0.4942, 0.5821], ["O", 0.8672, 0.9629, 0.5735], ["O", 0.6384, 0.681, 0.9756], ["O", 0.1975, 0.5121, 0.76], ["O", 0.7035, 0.8361, 0.9086], ["Al", 0.7725, 0.0454, 0.4593], ["O", 0.0064, 0.7039, 0.6524], ["O", 0.7201, 0.3791, 0.9456], ["O", 0.5781, 0.4482, 0.7928], ["Al", 0.9199, 0.8762, 0.5358], ["O", 0.4801, 0.0616, 0.5367], ["O", 0.1178, 0.3301, 0.4642], ["O", 0.9427, 0.8071, 0.8869], ["O", 0.1111, 0.0795, 0.7116], ["Al", 0.2046, 0.8648, 0.5185], ["O", 0.8177, 0.5793, 0.7917], ["O", 0.7751, 0.6876, 0.6857], ["Al", 0.1015, 0.8177, 0.7958], ["P", 0.7869, 0.2639, 0.9552], ["O", 0.5484, 0.1415, 0.6782], ["O", 0.8335, 0.8567, 0.9814], ["P", 0.842, 0.3504, 0.6279], ["O", 0.0648, 0.8002, 0.54], ["O", 0.4876, 0.8184, 0.8057], ["Al", 0.0673, 0.6563, 0.5595], ["P", 0.9917, 0.93, 0.8705], ["O", 0.8626, 0.4779, 0.6414], ["O", 0.5703, 0.246, 0.754], ["P", 0.3482, 0.8795, 0.9354], ["Al", 0.404, 0.678, 0.6985], ["O", 0.8553, 0.9409, 0.4294], ["P", 0.4266, 0.4005, 0.9189], ["O", 0.3207, 0.1607, 0.7067]]}, "structure_after_r2scan": {"lattice_angstrom": [[11.355, 0.0, 0.0], [0.0, 11.355, 0.0], [0.0, 0.0, 34.151]], "sites_fractional": [["Ga", 0.9884, 0.9931, 0.4077], ["In", 0.2446, 0.2202, 0.4378], ["Ga", 0.9963, 0.4683, 0.4122], ["In", 0.1917, 0.6934, 0.4246], ["Ga", 0.5167, 0.9942, 0.4178], ["In", 0.7569, 0.2497, 0.417], ["Ga", 0.4904, 0.4912, 0.3989], ["In", 0.7679, 0.7725, 0.4103], ["P", 0.1302, 0.3546, 0.3755], ["P", 0.3818, 0.1248, 0.3832], ["P", 0.1127, 0.8555, 0.3768], ["P", 0.3684, 0.6341, 0.3758], ["P", 0.621, 0.3642, 0.3713], ["P", 0.89, 0.1341, 0.3694], ["P", 0.6124, 0.8703, 0.3703], ["P", 0.891, 0.6212, 0.3759], ["Ga", 0.0078, 0.2552, 0.3311], ["In", 0.2507, 0.9987, 0.3368], ["Ga", 0.9978, 0.7466, 0.3316], ["In", 0.2447, 0.4934, 0.3328], ["Ga", 0.4914, 0.242, 0.3334], ["In", 0.7507, 0.0014, 0.3323], ["Ga", 0.4966, 0.749, 0.3315], ["In", 0.7532, 0.5028, 0.3322], ["P", 0.1144, 0.125, 0.2909], ["P", 0.3856, 0.375, 0.2909], ["P", 0.1144, 0.625, 0.2909], ["P", 0.3856, 0.875, 0.2909], ["P", 0.6144, 0.125, 0.2909], ["P", 0.8856, 0.375, 0.2909], ["P", 0.6144, 0.625, 0.2909], ["P", 0.8856, 0.875, 0.2909], ["Ga", 0.0, 0.0, 0.2494], ["In", 0.25, 0.25, 0.2494], ["Ga", 0.0, 0.5, 0.2494], ["In", 0.25, 0.75, 0.2494], ["Ga", 0.5, 0.0, 0.2494], ["In", 0.75, 0.25, 0.2494], ["Ga", 0.5, 0.5, 0.2494], ["In", 0.75, 0.75, 0.2494], ["P", 0.1144, 0.375, 0.2078], ["P", 0.3856, 0.125, 0.2078], ["P", 0.1144, 0.875, 0.2078], ["P", 0.3856, 0.625, 0.2078], ["P", 0.6144, 0.375, 0.2078], ["P", 0.8856, 0.125, 0.2078], ["P", 0.6144, 0.875, 0.2078], ["P", 0.8856, 0.625, 0.2078], ["Ga", 0.0, 0.25, 0.1662], ["In", 0.25, 0.0, 0.1662], ["Ga", 0.0, 0.75, 0.1662], ["In", 0.25, 0.5, 0.1662], ["Ga", 0.5, 0.25, 0.1662], ["In", 0.75, 0.0, 0.1662], ["Ga", 0.5, 0.75, 0.1662], ["In", 0.75, 0.5, 0.1662], ["P", 0.1144, 0.125, 0.1247], ["P", 0.3856, 0.375, 0.1247], ["P", 0.1144, 0.625, 0.1247], ["P", 0.3856, 0.875, 0.1247], ["P", 0.6144, 0.125, 0.1247], ["P", 0.8856, 0.375, 0.1247], ["P", 0.6144, 0.625, 0.1247], ["P", 0.8856, 0.875, 0.1247], ["Ga", 0.0006, 0.9978, 0.0873], ["In", 0.2526, 0.2516, 0.083], ["Ga", 0.0001, 0.5007, 0.0826], ["In", 0.2548, 0.7415, 0.0816], ["Ga", 0.5012, 0.002, 0.0825], ["In", 0.7453, 0.2556, 0.0812], ["Ga", 0.5001, 0.5034, 0.0832], ["In", 0.7481, 0.7509, 0.0802], ["P", 0.1178, 0.3765, 0.0419], ["P", 0.3951, 0.1349, 0.038], ["P", 0.1071, 0.8739, 0.046], ["P", 0.3862, 0.612, 0.0392], ["P", 0.6188, 0.397, 0.0387], ["P", 0.8853, 0.1133, 0.0473], ["P", 0.6147, 0.8887, 0.0388], ["P", 0.8824, 0.616, 0.038], ["Ga", 0.0079, 0.2317, 0.0085], ["In", 0.2321, 0.0154, 0.0098], ["Ga", 0.9652, 0.7793, 0.0048], ["In", 0.256, 0.4777, 0.992], ["Ga", 0.5195, 0.2634, 0.9974], ["In", 0.7638, 0.0115, 0.9952], ["Ga", 0.5079, 0.7427, 0.0033], ["In", 0.749, 0.5073, 0.9848], ["O", 0.9446, 0.4177, 0.7423], ["O", 0.7024, 0.9368, 0.4936], ["O", 0.349, 0.9876, 0.6438], ["O", 0.1586, 0.9902, 0.5175], ["Al", 0.8094, 0.4391, 0.7596], ["Al", 0.472, 0.3764, 0.8327], ["O", 0.2508, 0.9817, 0.9473], ["O", 0.398, 0.7522, 0.7461], ["Al", 0.0664, 0.3013, 0.6453], ["O", 0.9691, 0.4034, 0.5114], ["O", 0.5616, 0.7896, 0.5185], ["O", 0.057, 0.8017, 0.9594], ["O", 0.8848, 0.5743, 0.8602], ["O", 0.6673, 0.1896, 0.9878], ["O", 0.0705, 0.4353, 0.6729], ["Al", 0.1584, 0.6844, 0.6507], ["O", 0.7483, 0.3089, 0.7825], ["O", 0.6463, 0.7, 0.7467], ["P", 0.1591, 0.3287, 0.9108], ["O", 0.838, 0.1689, 0.4671], ["O", 0.0931, 0.1156, 0.9811], ["O", 0.3511, 0.8358, 0.5318], ["P", 0.4124, 0.3014, 0.5912], ["Al", 0.1228, 0.0717, 0.9325], ["O", 0.7815, 0.8109, 0.6267], ["P", 0.8684, 0.64, 0.8211], ["O", 0.3673, 0.2237, 0.5553], ["Al", 0.9565, 0.2774, 0.4791], ["O", 0.3892, 0.5135, 0.7376], ["O", 0.7388, 0.0926, 0.7081], ["Al", 0.8617, 0.4358, 0.5485], ["O", 0.0848, 0.5568, 0.4496], ["O", 0.8583, 0.9653, 0.8598], ["O", 0.3811, 0.4924, 0.9443], ["O", 0.3915, 0.8398, 0.9757], ["O", 0.8393, 0.6233, 0.9414], ["O", 0.4704, 0.4699, 0.5203], ["O", 0.7105, 0.2724, 0.6437], ["O", 0.5645, 0.246, 0.8278], ["O", 0.3419, 0.397, 0.8034], ["O", 0.3275, 0.4055, 0.5928], ["O", 0.6477, 0.086, 0.4317], ["Al", 0.5948, 0.094, 0.729], ["O", 0.5427, 0.6076, 0.6906], ["P", 0.6605, 0.6112, 0.7119], ["O", 0.738, 0.0281, 0.6275], ["O", 0.8952, 0.3652, 0.4365], ["O", 0.0902, 0.6281, 0.9152], ["O", 0.6849, 0.7311, 0.4624], ["O", 0.9888, 0.6874, 0.8081], ["O", 0.4313, 0.8342, 0.6017], ["O", 0.1615, 0.189, 0.6586], ["Al", 0.8628, 0.7568, 0.667], ["O", 0.3346, 0.6076, 0.8002], ["O", 0.7796, 0.7436, 0.8277], ["Al", 0.0057, 0.9406, 0.7319], ["O", 0.4858, 0.4144, 0.883], ["O", 0.2488, 0.7724, 0.9234], ["O", 0.9244, 0.2403, 0.6451], ["Al", 0.7423, 0.7465, 0.9499], ["O", 0.2519, 0.6195, 0.6827], ["O", 0.6989, 0.4908, 0.7266], ["O", 0.4169, 0.635, 0.4744], ["O", 0.0201, 0.1614, 0.5123], ["O", 0.8725, 0.3085, 0.9873], ["O", 0.7232, 0.438, 0.5276], ["P", 0.3594, 0.7402, 0.7908], ["Al", 0.0828, 0.4128, 0.7256], ["O", 0.0766, 0.3793, 0.6018], ["O", 0.1524, 0.5268, 0.5368], ["Al", 0.4021, 0.7893, 0.484], ["O", 0.0838, 0.4032, 0.8866], ["O", 0.4604, 0.2882, 0.9463], ["O", 0.1633, 0.3555, 0.9552], ["Al", 0.5522, 0.8086, 0.7613], ["Al", 0.4904, 0.887, 0.557], ["O", 0.8324, 0.3202, 0.5834], ["O", 0.2509, 0.802, 0.8046], ["O", 0.4028, 0.2292, 0.6281], ["P", 0.1449, 0.7088, 0.9456], ["O", 0.952, 0.9529, 0.499], ["P", 0.3562, 0.8537, 0.6381], ["Al", 0.5897, 0.3765, 0.5347], ["Al", 0.9874, 0.52, 0.6318], ["O", 0.0357, 0.9802, 0.9047], ["O", 0.7942, 0.7633, 0.5243], ["O", 0.2269, 0.8118, 0.6315], ["O", 0.1408, 0.5973, 0.6059], ["O", 0.2855, 0.4554, 0.4791], ["O", 0.3594, 0.156, 0.4856], ["O", 0.1404, 0.2652, 0.7269], ["Al", 0.6885, 0.1297, 0.6607], ["O", 0.8204, 0.1361, 0.9442], ["O", 0.895, 0.985, 0.7638], ["O", 0.4166, 0.9042, 0.9029], ["P", 0.6166, 0.297, 0.7892], ["Al", 0.1229, 0.4543, 0.4899], ["O", 0.4814, 0.4396, 0.4488], ["O", 0.9311, 0.557, 0.5766], ["O", 0.0636, 0.8972, 0.838], ["P", 0.0536, 0.0438, 0.4958], ["P", 0.7519, 0.9188, 0.6017], ["O", 0.2341, 0.7793, 0.4746], ["O", 0.8839, 0.8791, 0.6986], ["Al", 0.786, 0.9615, 0.7311], ["O", 0.5502, 0.2349, 0.5137], ["O", 0.2979, 0.3372, 0.8976], ["P", 0.4107, 0.5028, 0.4821], ["O", 0.6206, 0.944, 0.7471], ["Al", 0.9411, 0.633, 0.9026], ["O", 0.4107, 0.7916, 0.673], ["Al", 0.7763, 0.8346, 0.8689], ["P", 0.1749, 0.1581, 0.7029], ["P", 0.3114, 0.4907, 0.7724], ["O", 0.4491, 0.8899, 0.45], ["O", 0.5364, 0.3424, 0.5831], ["O", 0.142, 0.1952, 0.905], ["O", 0.187, 0.6436, 0.9813], ["O", 0.084, 0.0563, 0.4507], ["P", 0.6862, 0.8039, 0.4999], ["O", 0.6406, 0.9044, 0.5779], ["P", 0.4414, 0.1574, 0.5206], ["Al", 0.393, 0.1184, 0.6639], ["O", 0.09, 0.8299, 0.7491], ["Al", 0.1905, 0.4613, 0.5832], ["O", 0.8618, 0.9381, 0.5754], ["O", 0.6329, 0.6697, 0.9771], ["O", 0.1829, 0.4826, 0.7605], ["O", 0.6937, 0.8171, 0.9091], ["Al", 0.7678, 0.0315, 0.4599], ["O", 0.9942, 0.6741, 0.6539], ["O", 0.7186, 0.3575, 0.9425], ["O", 0.5645, 0.4231, 0.7927], ["Al", 0.9153, 0.8545, 0.5368], ["O", 0.4735, 0.0383, 0.5377], ["O", 0.1132, 0.3122, 0.4656], ["O", 0.932, 0.7902, 0.8876], ["O", 0.0996, 0.0515, 0.7123], ["Al", 0.1998, 0.8417, 0.5201], ["O", 0.8131, 0.5577, 0.7923], ["O", 0.7592, 0.6612, 0.6865], ["Al", 0.0911, 0.8009, 0.7976], ["P", 0.7721, 0.2493, 0.962], ["O", 0.5396, 0.11, 0.6806], ["O", 0.8301, 0.8433, 0.9804], ["P", 0.8277, 0.3216, 0.6281], ["O", 0.0588, 0.7747, 0.5417], ["O", 0.476, 0.7886, 0.8076], ["Al", 0.0578, 0.6295, 0.561], ["P", 0.9785, 0.9146, 0.8714], ["O", 0.8495, 0.4485, 0.6419], ["O", 0.565, 0.2171, 0.7564], ["P", 0.3399, 0.8768, 0.9355], ["Al", 0.3908, 0.6477, 0.7008], ["O", 0.8517, 0.9302, 0.4294], ["P", 0.4103, 0.3858, 0.9192], ["O", 0.3084, 0.1337, 0.707]]}, "definitions": "The barrier for holes is the channel's valence edge less the insulator's, and that for electrons is the insulator's conduction edge less the channel's. By our own rule, the glass's valence edge passes over one filled level for every 20 anions, which in oxides usually puts it 0.2 to 0.7 eV under the highest, and with nitrogen can put it further. Its conduction edge passes over up to as many empty levels that are spread over fewer than ten atoms.", "run_times": ["r²SCAN and HSE06 on the channel's crystal in our DFT code (8 atoms): 85 s on 16 vCPUs (Intel Xeon).", "melt, quench and vibrations of the glass with PET-MAD, 6 runs (116 atoms): 2,844 to 3,034 s each on 4 vCPUs (AMD EPYC).", "r²SCAN relaxation of the glass in our DFT code, with no result: 338 s on 16 vCPUs (AMD EPYC).", "r²SCAN relaxation of the glass in our DFT code, 5 runs (116 atoms): 113 to 223 s each on 16 vCPUs (AMD EPYC).", "levels of the glass in our DFT code, once with HSE06 and twice with dielectric-dependent PBE0, 5 runs (116 atoms): 289 to 526 s each on 16 vCPUs (AMD EPYC, Intel Xeon).", "melt and quench of the insulator on the channel with PET-MAD, 10 runs (245 atoms): 583 to 2,730 s each on 16 vCPUs (AMD EPYC, Intel Xeon).", "r²SCAN relaxation of the stack in our DFT code, 10 runs (245 atoms): 222 to 728 s each on 16 vCPUs (AMD EPYC, Intel Xeon)."]}